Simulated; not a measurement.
{"formula": "BeGaI3", "space_group": "Ama2", "property": "Bader charges", "method": {"name": "r²SCAN+rVV10, with Bader's analysis of the density", "program": "our DFT code", "known_error": "In our tests on over 100 crystals, our DFT code's and VASP's mean charges of an element differed by 0.01 e in the median, and by about 0.3 e at most, in perchlorates, where our DFT code's match a calculation with all the electrons."}, "notes": ["A Bader charge is not an oxidation state: in a salt it's usually smaller, and in an alloy it also counts how the atoms share the space.", "Our own script averages the atoms' charges, and gives any maximum of the density on a bond between two like atoms of a non-metal or metalloid to those atoms.", "The values leave out spin–orbit coupling.", "The remaining notes are on the crystal's structure and ground state.", "The gap of a halide in r²SCAN+rVV10 is typically 25 to 35% too narrow, by our tests.", "With spin–orbit coupling a gap in r²SCAN+rVV10 is usually too narrow, so it needn't be nearer the real one than the gap without."], "caution": "The crystal's structure or ground state is in some doubt; see the notes after the results.", "structure": {"cell": {"a": 4.085, "b": 25.395, "c": 6.678}, "sites": [["Be", "4b", 0.25, 0.1097, 0], ["Ga", "4b", 0.25, 0.3361, 0.0406], ["I", "4b", 0.25, 0.0827, 0.3369], ["I", "4b", 0.25, 0.1999, 0.9173], ["I", "4b", 0.25, 0.4313, 0.3393]], "relaxed_in": "r²SCAN+rVV10", "starting_structure": "a calculated one from the Alexandria database"}, "values": {"mean_charges_e": {"Be": 1.61, "Ga": 0.57, "I": -0.73}, "mean_basin_volumes_Å3": {"Be": 2.8, "Ga": 27.2, "I": 47.7}}, "ground_state": {"method": "r²SCAN+rVV10", "program": "our DFT code", "energy_above_hull_meV_per_atom": 88, "magnetic_order": "none"}, "notes_on_the_results": {"notes": ["The remaining notes are on the crystal's structure and ground state.", "The crystal's relaxation moved far from the starting structure."]}, "run_times": {"this_property": ["Our DFT code, r²SCAN+rVV10 single point with Bader charges (10 atoms, 112 k-points): 73 s on 4 vCPUs (Intel Xeon)."]}}